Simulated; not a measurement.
{"step": "Al(EtCp)Cl2* → Al(EtCp)Cl* + Cl*", "abbreviations": {"EtCp": "ethylcyclopentadienyl, C7H9"}, "face": "NiAl(100)", "about": "Part of a network of reactions for the thermal atomic layer deposition of NiAl on itself. The slab was cut from the crystal at rev-vdW-DF2's lattice (a = 2.881 Å), and is 8.6 Å thick, with its lowest 57% of atoms held and Al outermost. In rev-vdW-DF2 its surface energy is 26% above that of the lowest face that was tried, (110), at chemical potentials midway between those of the film's equilibria with its two neighbouring solids. In rev-vdW-DF2's tests of this slab with Cl, CO and an adatom, a finer k-mesh than the energies' moved an energy of adsorption by up to 0.02 eV (1.4%), a wider cell (where the site was the same) by 0.007 eV (0.4%), and more held layers by 0.03 eV (1.9%), where the percentages are of those energies' mean size.", "method": "Plane-wave PAW DFT in our DFT code. rev-vdW-DF2 made the structures and vibrations, from starts that learned potentials proposed, and r²SCAN+rVV10, optB88-vdW and RPBE are single points on those structures. optB88-vdW is close kin to rev-vdW-DF2, so their agreement shows little, and RPBE has no dispersion, so it binds large fragments too weakly. A star marks what is adsorbed. Each fragment is alone in its cell on a clean face, where a film that grows is crowded and rough. Energies are electronic, with no zero-point energy unless they say so. The slab is Al72Ni54, with its lowest 72 atoms held, in a cell of 1.49 nm² by 27.5 Å, with a dipole correction. Its k-mesh is 2×2 shifted for structures and 3×3 shifted for energies, which are extrapolated from a Gaussian smearing of 0.2 eV. Each energy had a search for lower electronic states. rev-vdW-DF2's also tested for a magnet, and the other methods have spin only where it found one. Wavenumbers are with the slab held still, so by the reduced mass the stretch of a bond to one of its atoms is too low, by up to about half where that atom is much the lighter. Reactants and products are each at their lowest found, and apart, from runs that aren't among those timed here. Free molecules and solids were relaxed in rev-vdW-DF2 too, in cells and meshes of their own, and each method has one cutoff for them and the slab. Atoms count as bonded within 1.22 times the sum of their covalent radii plus 0.1 Å, and hollows of different stacking aren't told apart.", "search": "The learned potential PET-MAD began 18 scans and 40 guesses with the bonds half made, and refined the lowest, which it also tried at 24 other places. Another learned potential climbed from 32 copies of the lowest tops. DFT tried 4 of the lowest paths, and a lower one may exist. Moves between sites and conformers are taken to be faster than the step. One calculator jumped between all these structures, which is the likely cause of any warning on its trajectory's energy.", "known_errors": ["Against 15 barriers of small molecules on Ru, Rh, Ir and NiAl, derived from measurements (three are those of functionals that match molecular beams, one of them RPBE), the mean absolute error was 0.41 eV (46% of the mean size) in rev-vdW-DF2, 0.50 (55%) in r²SCAN+rVV10, 0.35 (39%) in optB88-vdW and 0.16 (18%) in RPBE. On average rev-vdW-DF2 put the 7 from the gas 0.56 eV (77%) too low, the 5 splittings on the surface 0.29 eV (31%) too low and the 3 recombinations 0.28 eV (22%) too high. In rev-vdW-DF2, 29 differences between them of over 0.2 eV (0.87 on average) were 58% off, and 86% had the right sign. So rev-vdW-DF2 missed our pass mark (0.2 eV and 25%, with differences under 50% off and 85% right in sign). RPBE met it. Trends between faces are barely tested. No measured case had a halogen, a precursor or a large ligand, or was on Mo or a silicide.", "In all 26 whole reactions that were checked against tabulated enthalpies (of metal halides, carbonyls and RuO₄), all four methods put the way from the gaseous precursor to the film too far uphill, by a mean 1.6 to 1.9 eV a molecule (47% to 57% of the mean size). Their spread doesn't show this error, and how it's shared among the steps is unknown.", "A random 162 steps were searched again on PET-MAD alone, about three times as hard and from another seed. In rev-vdW-DF2 its top was over 0.1 eV lower (about 14% of a typical barrier) in 24, and that much higher in 11. Only 10 of the lower ones were converged saddles that lead to the products, and those were at most 0.5 eV lower.", "As a test of the program alone, VASP made r²SCAN+rVV10 single points on the same structures for 1099 steps of smaller fragments without spin. Its barriers differed from our DFT code's by a mean 0.004 eV (0.6% of their mean size), and by at most 0.03."], "outcome": "The top is a saddle that was converged on DFT's forces, with a negative curvature along its mode. DFT relaxations from its two sides gave the structures before and after it. Those could stop at 0.05 eV/Å, so either may be a shelf and no true minimum.", "top_above_the_reactants_eV": {"rev-vdW-DF2": 0.33, "r²SCAN+rVV10": 0.54, "optB88-vdW": 0.27, "RPBE": 0.39, "range": "0.27 eV, 71% of their mean size (0.27 eV without RPBE)"}, "top_above_the_free_molecule_eV": {"rev-vdW-DF2": -2.99, "r²SCAN+rVV10": -2.98, "optB88-vdW": -3.13, "RPBE": -1.21, "range": "1.92 eV, 74% of their mean size (0.15 eV without RPBE)", "signs": "agree"}, "reaction_energy_eV": {"rev-vdW-DF2": -0.15, "r²SCAN+rVV10": 0.02, "optB88-vdW": -0.18, "RPBE": 0.09, "range": "0.27 eV, 245% of their mean size (0.20 eV without RPBE)", "signs": "differ, but only by RPBE's"}, "rates": {"about": "By transition-state theory, at kT/h over the highest in free energy of the top and the two sides, with no tunnelling, diffusion or count of equivalent paths. Where two fragments meet, a constant is per site, and is to be multiplied by both coverages. The adsorbate's atoms vibrate harmonically on a rigid slab, with imaginary modes and those under 50 cm⁻¹ raised to that, which understates the entropy of what is loosely bound.", "°C": [200, 300, 400], "forward": {"rev-vdW-DF2_zero_point_change_to_the_top_eV": -0.04, "rev-vdW-DF2_prefactor_over_the_top_at_300_°C_per_s": "9.9e+11", "log10_rate_constant_per_s": {"rev-vdW-DF2": [8.9, 9.4, 9.8], "r²SCAN+rVV10": [6.6, 7.6, 8.2], "optB88-vdW": [9.6, 10.0, 10.3], "RPBE": [8.2, 8.9, 9.3], "range": [3.0, 2.4, 2.1], "range_without_RPBE": [3.0, 2.4, 2.1]}}, "backward": {"rev-vdW-DF2_zero_point_change_to_the_top_eV": -0.01, "rev-vdW-DF2_prefactor_over_the_top_at_300_°C_per_s": "7.3e+12", "log10_rate_constant_per_s": {"rev-vdW-DF2": [7.9, 8.8, 9.4], "r²SCAN+rVV10": [7.4, 8.4, 9.1], "optB88-vdW": [8.2, 9.0, 9.6], "RPBE": [9.8, 10.3, 10.7], "range": [2.4, 1.9, 1.6], "range_without_RPBE": [0.8, 0.6, 0.5]}}, "from_the_gas": {"about": "Of an ideal gas that is trapped at every collision, and then either leaves or takes this step, on 15 sites a nm².", "collisions_per_site_and_s_at_10_Pa": [5800.0, 5300.0, 4900.0], "log10_chance_per_collision": {"rev-vdW-DF2": [0.0, 0.0, 0.0], "r²SCAN+rVV10": [0.0, 0.0, 0.0], "optB88-vdW": [0.0, 0.0, 0.0], "RPBE": [0.0, 0.0, 0.0], "range": [0.0, 0.0, 0.0], "range_without_RPBE": [0.0, 0.0, 0.0]}}}, "in_rev-vdW-DF2": {"apart": {"Al(EtCp)Cl2*": "Al to 2 Al; C to 1 Al (×4); Cl to 1 Al", "Al(EtCp)Cl*": "Al to 3 Al; C to 1 Al (×4); Cl to 1 Al", "Cl*": "Cl to 2 Al"}, "along_the_path": {"before": {"eV_against_the_top_on_the_structures_mesh": -0.31, "parting_Al1–Cl18_Å": 2.39, "bonded": "Al to 1 Al; C to 1 Al (×4); Cl to 1 Al"}, "top": {"eV_against_the_top_on_the_structures_mesh": 0.0, "parting_Al1–Cl18_Å": 3.11, "bonded": "Al to 1 Al; C to 1 Al (×4); Cl to 2 Al"}, "after": {"eV_against_the_top_on_the_structures_mesh": -0.03, "parting_Al1–Cl18_Å": 3.51, "bonded": "Al to 2 Al; C to 1 Al (×4); Cl to 2 Al"}}, "at_the_top": {"bonds_to_the_slab_Å": {"Al1–Al(s)": [2.63], "C9–Al(s)": [2.06], "C10–Al(s)": [2.04], "C14–Al(s)": [2.04], "C16–Al(s)": [2.05], "Cl18–Al(s)": [2.34, 2.64]}, "own_bonds_Å": {"C2–C6": 1.52, "C6–C9": 1.54, "C9–C10": 1.56, "Al1–C12": 1.99, "C10–C12": 1.54, "C12–C14": 1.54, "C9–C16": 1.57, "C14–C16": 1.57, "Al1–Cl19": 2.14}, "bader_charge_e": "not given, as its basins were doubtful", "work_function_eV": {"clean": 4.24, "with_it": 4.66}, "largest_move_of_a_slab_atom_Å": 0.14, "wavenumbers_cm-1": "75i 38 60 87 94 107 115 129 162 187 197 227 238 273 293 336 386 432 484 523 544 624 676 710 740 779 837 877 886 901 936 962 983 1003 1038 1044 1058 1095 1134 1164 1184 1217 1247 1292 1340 1407 1424 1431 2822 2834 2872 2895 2908 2913 2949 2962 3004", "structure_Å": "Al1 0.00 0.00 2.43; C2 4.93 -4.13 3.26; H3 5.51 -4.16 4.20; H4 5.66 -4.22 2.43; H5 4.29 -5.02 3.23; C6 4.14 -2.83 3.15; H7 3.51 -2.72 4.06; H8 4.84 -1.98 3.17; C9 3.23 -2.69 1.92; C10 2.46 -1.33 1.96; H11 3.06 -0.56 2.48; C12 1.11 -1.64 2.64; H13 1.25 -1.80 3.74; C14 0.74 -2.97 1.97; H15 -0.03 -3.53 2.52; C16 2.09 -3.77 1.88; H17 2.19 -4.45 2.75; Cl18 -2.66 -1.55 2.00; Cl19 -0.77 1.01 4.15; Al(s) 0.10 1.24 0.12; Al(s) 4.19 -2.76 0.10; Al(s) 2.19 -0.76 0.02; Al(s) 0.16 -2.79 0.03; Al(s) 2.18 -4.79 0.11; Al(s) -1.88 -0.75 -0.06; Al(s) -3.88 -2.74 -0.01"}}, "notes": ["Whatever has over nine atoms other than H is in a wider cell than the rest. Each energy is taken against its own cell's clean slab.", "No barrier was sought between the gas and its adsorbed state."], "doubts": ["Some of these results are doubtful; see the notes after them."], "notes_on_the_results": {"doubts": ["Al(EtCp)Cl2* has a ring that lies on the slab, and holds its Al by only one carbon, so it's well on the way to splitting.", "Al(EtCp)Cl* has a ring that lies on the slab, and holds its Al by only one carbon, so it's well on the way to splitting."]}, "run_times": ["a search for a fragment's poses with the learned potential PET-MAD (145 atoms): 1,385 s on 16 vCPUs (AMD EPYC).", "a search for a step's saddles with the learned potential PET-MAD (145 atoms): 1,306 s on 16 vCPUs (Intel Xeon).", "rev-vdW-DF2 search for a saddle and its ends in our DFT code, with the learned potential PET-MAD choosing the steps, 2 runs (145 atoms): 739 to 1,641 s each on 16 vCPUs (AMD EPYC, Intel Xeon).", "rev-vdW-DF2 relaxation of a slab in our DFT code (126 atoms): 69 s on 16 vCPUs (Intel Xeon).", "rev-vdW-DF2 single point on a slab in our DFT code, with a search for lower electronic states, 3 runs (126 to 145 atoms): 41 to 884 s each on 16 vCPUs (AMD EPYC).", "r²SCAN+rVV10 single point on a slab in our DFT code, with a search for lower electronic states, 2 runs (126 to 145 atoms): 257 to 311 s each on 16 vCPUs (AMD EPYC, Intel Xeon).", "optB88-vdW single point on a slab in our DFT code, with a search for lower electronic states, 2 runs (126 to 145 atoms): 132 to 259 s each on 16 vCPUs (Intel Xeon).", "RPBE single point on a slab in our DFT code, with a search for lower electronic states, 2 runs (126 to 145 atoms): 88 to 196 s each on 16 vCPUs (AMD EPYC, Intel Xeon).", "searches for saddles and their ends with a learned potential, and not DFT (145 atoms): 31 s on one shared H100.", "rev-vdW-DF2 force constants of an adsorbate by finite differences in our DFT code, 4 runs (145 atoms): 644 to 2,350 s each on 16 vCPUs (AMD EPYC, Intel Xeon)."]}